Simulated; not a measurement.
{"formula": "MgZnIn14", "space_group": "P4/mmm", "property": "Bader charges", "method": {"name": "r²SCAN, with Bader's analysis of the density", "program": "our DFT code", "known_error": "In our tests on over 100 crystals, our DFT code's and VASP's mean charges of an element differed by 0.01 e in the median, and by about 0.3 e at most, in perchlorates, where our DFT code's match a calculation with all the electrons."}, "notes": ["Sites are numbered by element in the order of the structure's list, and are given only where an element's atoms differ by 0.05 e or more.", "A Bader charge is not an oxidation state: in a salt it's usually smaller, and in an alloy it also counts how the atoms share the space.", "Our own script averages the atoms' charges, and gives any maximum of the density on a bond between two like atoms of a non-metal or metalloid to those atoms.", "Electrons between the atoms, as in an electride, count as an atom's unless the density has a maximum there."], "values": {"mean_charges_e": {"Mg": 1.43, "Zn": -0.08, "In": -0.1}, "charges_of_unlike_sites_e": {"In1": 0.02, "In2": 0.03, "In3": 0.01, "In4": -0.24, "In5": -0.12}, "mean_basin_volumes_Å3": {"Mg": 8.6, "Zn": 20.3, "In": 26.6}}, "structure": {"cell": {"a": 6.551, "c": 9.352}, "sites": [["Mg", "1a", 0, 0, 0], ["Zn", "1c", 0.5, 0.5, 0], ["In", "1b", 0, 0, 0.5], ["In", "1d", 0.5, 0.5, 0.5], ["In", "2e", 0, 0.5, 0.5], ["In", "2f", 0, 0.5, 0], ["In", "8r", 0.2531, 0.2531, 0.239]], "relaxed_in": "r²SCAN", "starting_structure": "a calculated one from the Alexandria database"}, "ground_state": {"method": "r²SCAN", "program": "our DFT code", "energy_above_hull_meV_per_atom": 51, "magnetic_order": "none"}, "notes_on_the_results": {"notes": ["The remaining notes are on the crystal's structure and ground state.", "The crystal's relaxation began in space group Cmmm with 16 atoms in the primitive cell, and ended within 0.03 Å of the higher symmetry of space group P4/mmm."]}, "run_times": {"this_property": ["Our DFT code, r²SCAN single point with Bader charges (16 atoms, 576 k-points): 45 s on 16 vCPUs (Intel Xeon)."]}}